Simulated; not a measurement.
{"formula": "Tl3Y2CrS6", "space_group": "C2/m", "property": "band gap", "method": {"name": "HSE06, without phonons or spin–orbit coupling, but for the values that name the coupling", "program": "dft", "known_error": "In our tests on 44 magnetic insulators of 3d metals, HSE06 missed the measured gap, mostly an edge of absorption, by 0.7 eV on average, and was usually too wide."}, "notes": ["Whether the gap is direct is judged in the zone of the magnetic cell, which is twice as large as the crystal's primitive cell and folds its bands.", "HSE06 can open a false gap in a magnetic chalcogenide, pnictide or intermetallic compound of V, Cr, Fe, Co or Ni that is really a metal, or make a real gap far too wide: in one of our tests three times the measured one.", "That is with the moments along c, and is only an estimate, since a magnet's band edges may be other states in the two methods.", "The remaining notes are on the crystal's structure and ground state.", "r²SCAN can choose the wrong magnetic order, or give one to a crystal that really has none."], "structure": {"cell": {"a": 6.73, "b": 11.636, "c": 7.79, "beta": 106.61}, "sites": [["Tl", "2a", 0, 0, 0], ["Tl", "4g", 0, 0.3271, 0], ["Y", "4h", 0, 0.1665, 0.5], ["Cr", "2d", 0, 0.5, 0.5], ["S", "4i", 0.2588, 0, 0.6965], ["S", "8j", 0.2154, 0.3474, 0.688]], "relaxed_in": "r²SCAN", "starting_structure": "a calculated one from the Alexandria database"}, "values": {"band_gap_eV": 1.31, "gap_type": "indirect", "least_direct_gap_eV": 1.52, "band_gap_with_spin_orbit_eV": 1.25}, "ground_state": {"method": "r²SCAN", "program": "dft", "energy_above_hull_meV_per_atom": 51, "band_gap_eV": 0.89, "band_gap_with_spin_orbit_eV": 0.83, "magnetic_order": "antiferromagnetic"}, "notes_on_the_results": {"notes": ["The gap with spin–orbit coupling is HSE06's, less the 0.06 eV that the coupling takes from the gap in r²SCAN on this structure."]}, "run_times": {"this_property": ["HSE06 single point with band energies (24 atoms, 12 k-points, bands at 5 k-points, spin-polarised): 1.9 min on 16 vCPUs (Intel Xeon).", "PBEsol+U single point (24 atoms, 9 k-points, spin-polarised): 16 s on 4 vCPUs (Intel Xeon).", "HSE06 single point (24 atoms, 12 k-points, spin-polarised): 18 s on 16 vCPUs (AMD EPYC).", "Together these used 37 vCPU-minutes."]}}